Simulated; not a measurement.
{"formula": "C22H38N2O6S2", "space_group": "P-1", "property": "electric field gradients and quadrupole couplings", "method": {"name": "r²SCAN+rVV10", "program": "dft", "known_error": "In our tests on 74 crystals, 83 quadrupole couplings of various elements lay typically 10% from the measured ones, and within 25% four times in five, though small ones can be far off."}, "notes": ["The gradients are for atoms at rest. Vzz is the tensor's principal value of largest size. A coupling is the size of eQVzz/h, for the isotope's tabulated quadrupole moment Q (Stone, IAEA, INDC(NDS)-0833, 2021). A site's number counts its element's sites in the structure's order.", "Our tests had no ²H, and no ¹⁴N in a molecule. Where water or a CH₃, NH₃ or NH₄ group turns, a measured coupling is an average, and can be far smaller.", "The remaining notes are on the crystal's structure and ground state.", "In a crystal of molecules, the gap in r²SCAN+rVV10 was typically 35 to 45% narrower than by G₀W₀ in our tests."], "caution": "Some of these results are doubtful; see the notes after them.", "values": {"sites": {"C1": {"Vzz_1e21_V_per_m2": 3.14, "asymmetry": 0.05}, "C2": {"Vzz_1e21_V_per_m2": 2.5, "asymmetry": 0.28}, "C3": {"Vzz_1e21_V_per_m2": -2.03, "asymmetry": 0.54}, "C4": {"Vzz_1e21_V_per_m2": 0.85, "asymmetry": 0.21}, "C5": {"Vzz_1e21_V_per_m2": 0.84, "asymmetry": 0.43}, "C6": {"Vzz_1e21_V_per_m2": 3.23, "asymmetry": 0.17}, "C7": {"Vzz_1e21_V_per_m2": 3.14, "asymmetry": 0.31}, "C8": {"Vzz_1e21_V_per_m2": 3.71, "asymmetry": 0.12}, "C9": {"Vzz_1e21_V_per_m2": 0.97, "asymmetry": 0.17}, "C10": {"Vzz_1e21_V_per_m2": 0.88, "asymmetry": 0.36}, "C11": {"Vzz_1e21_V_per_m2": 3.87, "asymmetry": 0.15}, "H1": {"Vzz_1e21_V_per_m2": 2.87, "asymmetry": 0.04, "isotope": "2H", "quadrupole_coupling_size_MHz": 0.198, "highest_NQR_line_MHz": 0.151}, "H2": {"Vzz_1e21_V_per_m2": 2.78, "asymmetry": 0.03, "isotope": "2H", "quadrupole_coupling_size_MHz": 0.192, "highest_NQR_line_MHz": 0.145}, "H3": {"Vzz_1e21_V_per_m2": 2.82, "asymmetry": 0.03, "isotope": "2H", "quadrupole_coupling_size_MHz": 0.195, "highest_NQR_line_MHz": 0.148}, "H4": {"Vzz_1e21_V_per_m2": 2.76, "asymmetry": 0.03, "isotope": "2H", "quadrupole_coupling_size_MHz": 0.191, "highest_NQR_line_MHz": 0.145}, "H5": {"Vzz_1e21_V_per_m2": 2.77, "asymmetry": 0.03, "isotope": "2H", "quadrupole_coupling_size_MHz": 0.191, "highest_NQR_line_MHz": 0.145}, "H6": {"Vzz_1e21_V_per_m2": 2.83, "asymmetry": 0.04, "isotope": "2H", "quadrupole_coupling_size_MHz": 0.196, "highest_NQR_line_MHz": 0.149}, "H7": {"Vzz_1e21_V_per_m2": 2.81, "asymmetry": 0.03, "isotope": "2H", "quadrupole_coupling_size_MHz": 0.194, "highest_NQR_line_MHz": 0.147}, "H8": {"Vzz_1e21_V_per_m2": 2.79, "asymmetry": 0.03, "isotope": "2H", "quadrupole_coupling_size_MHz": 0.193, "highest_NQR_line_MHz": 0.146}, "H9": {"Vzz_1e21_V_per_m2": 2.73, "asymmetry": 0.04, "isotope": "2H", "quadrupole_coupling_size_MHz": 0.189, "highest_NQR_line_MHz": 0.144}, "H10": {"Vzz_1e21_V_per_m2": 2.63, "asymmetry": 0.07, "isotope": "2H", "quadrupole_coupling_size_MHz": 0.182, "highest_NQR_line_MHz": 0.139}, "H11": {"Vzz_1e21_V_per_m2": 2.75, "asymmetry": 0.04, "isotope": "2H", "quadrupole_coupling_size_MHz": 0.19, "highest_NQR_line_MHz": 0.144}, "H12": {"Vzz_1e21_V_per_m2": 2.81, "asymmetry": 0.06, "isotope": "2H", "quadrupole_coupling_size_MHz": 0.194, "highest_NQR_line_MHz": 0.148}, "H13": {"Vzz_1e21_V_per_m2": 2.79, "asymmetry": 0.02, "isotope": "2H", "quadrupole_coupling_size_MHz": 0.193, "highest_NQR_line_MHz": 0.146}, "H14": {"Vzz_1e21_V_per_m2": 2.86, "asymmetry": 0.08, "isotope": "2H", "quadrupole_coupling_size_MHz": 0.198, "highest_NQR_line_MHz": 0.153}, "H15": {"Vzz_1e21_V_per_m2": 2.71, "asymmetry": 0.03, "isotope": "2H", "quadrupole_coupling_size_MHz": 0.188, "highest_NQR_line_MHz": 0.142}, "H16": {"Vzz_1e21_V_per_m2": 2.61, "asymmetry": 0.04, "isotope": "2H", "quadrupole_coupling_size_MHz": 0.181, "highest_NQR_line_MHz": 0.137}, "H17": {"Vzz_1e21_V_per_m2": 2.71, "asymmetry": 0.04, "isotope": "2H", "quadrupole_coupling_size_MHz": 0.187, "highest_NQR_line_MHz": 0.142}, "H18": {"Vzz_1e21_V_per_m2": 2.44, "asymmetry": 0.04, "isotope": "2H", "quadrupole_coupling_size_MHz": 0.169, "highest_NQR_line_MHz": 0.128}, "H19": {"Vzz_1e21_V_per_m2": 2.67, "asymmetry": 0.05, "isotope": "2H", "quadrupole_coupling_size_MHz": 0.185, "highest_NQR_line_MHz": 0.141}, "O1": {"Vzz_1e21_V_per_m2": 12.1, "asymmetry": 0.23, "isotope": "17O", "quadrupole_coupling_size_MHz": 7.47, "highest_NQR_line_MHz": 2.22}, "O2": {"Vzz_1e21_V_per_m2": 11.9, "asymmetry": 0.14, "isotope": "17O", "quadrupole_coupling_size_MHz": 7.37, "highest_NQR_line_MHz": 2.2}, "O3": {"Vzz_1e21_V_per_m2": 12.1, "asymmetry": 0.1, "isotope": "17O", "quadrupole_coupling_size_MHz": 7.52, "highest_NQR_line_MHz": 2.25}, "N": {"Vzz_1e21_V_per_m2": -2.06, "asymmetry": 0.91, "Vzz_axis": "at 33° to the line to its nearest atom, an H", "isotope": "14N", "quadrupole_coupling_size_MHz": 1.02, "highest_NQR_line_MHz": 0.994}, "S": {"Vzz_1e21_V_per_m2": 0.76, "asymmetry": 0.68, "isotope": "33S", "quadrupole_coupling_size_MHz": 1.28, "highest_NQR_line_MHz": 0.689}}}, "structure": {"cell": {"a": 7.806, "b": 8.777, "c": 9.349, "alpha": 73.85, "beta": 87.59, "gamma": 74.75}, "sites": [["C", "2i", 0.0379, 0.2144, 0.2643], ["C", "2i", 0.0866, 0.9652, 0.5354], ["C", "2i", 0.1049, 0.8403, 0.6734], ["C", "2i", 0.1231, 0.8597, 0.1526], ["C", "2i", 0.1558, 0.5623, 0.2841], ["C", "2i", 0.207, 0.1458, 0.335], ["C", "2i", 0.2311, 0.0234, 0.4666], ["C", "2i", 0.2401, 0.7048, 0.2551], ["C", "2i", 0.3232, 0.2466, 0.9269], ["C", "2i", 0.3671, 0.3053, 0.6508], ["C", "2i", 0.4565, 0.2406, 0.8045], ["H", "2i", 0.0192, 0.3082, 0.1584], ["H", "2i", -0.0021, 0.897, 0.2058], ["H", "2i", 0.0284, 0.5934, 0.336], ["H", "2i", 0.0944, 0.8366, 0.0485], ["H", "2i", 0.1314, 0.539, 0.1788], ["H", "2i", 0.1841, 0.962, 0.1268], ["H", "2i", 0.2354, 0.1711, 0.9182], ["H", "2i", 0.2396, 0.4502, 0.3568], ["H", "2i", 0.2441, 0.3726, 0.9149], ["H", "2i", 0.2693, 0.7257, 0.3604], ["H", "2i", 0.2851, 0.4313, 0.6345], ["H", "2i", 0.3198, 0.1886, 0.2854], ["H", "2i", 0.2823, 0.2274, 0.6414], ["H", "2i", 0.3621, 0.9703, 0.5192], ["H", "2i", 0.39, 0.1978, 0.0366], ["H", "2i", 0.3902, 0.6664, 0.0751], ["H", "2i", 0.4617, 0.3036, 0.5616], ["H", "2i", 0.4781, 0.5355, 0.2346], ["H", "2i", 0.463, 0.8855, 0.1792], ["O", "2i", 0.2856, 0.642, 0.9119], ["O", "2i", 0.3588, 0.9022, 0.7984], ["O", "2i", 0.4372, 0.6803, 0.6777], ["N", "2i", 0.4169, 0.6588, 0.1849], ["S", "2i", 0.3127, 0.761, 0.7735]], "relaxed_in": "r²SCAN+rVV10", "starting_structure": "a measured one from the Crystallography Open Database"}, "ground_state": {"method": "r²SCAN+rVV10", "program": "dft", "energy_above_hull_meV_per_atom": 108, "magnetic_order": "none"}, "notes_on_the_results": {"notes": ["By Löwdin's projections, N's p orbital along the axis of Vzz holds 1.41 electrons, and the two across it 1.28 each on average. These counts move charge from anions to cations, so they compare only between sites with like neighbours, and to about 0.03 electron. In our tests an imbalance of under 0.2 electron followed the gradient poorly.", "Where the asymmetry is near 1, Vzz's sign and axis say little.", "The remaining notes are on the crystal's structure and ground state.", "Its volume ends 7% smaller than in the measured structure from which it began. The calculation leaves out thermal and zero-point expansion."]}, "run_times": {"this_property": ["r²SCAN+rVV10 single point with electric field gradients (70 atoms, 75 k-points): 29 s on 16 vCPUs (AMD EPYC).", "r²SCAN+rVV10 single point (70 atoms, 75 k-points): 40 s on 16 vCPUs (AMD EPYC).", "Together these used 18 vCPU-minutes."]}}